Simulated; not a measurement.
{"formula": "Al4GeO8", "space_group": "C2/m", "property": "point defect", "of": {"defect": "Sb on Ge's site"}, "method": {"name": "r²SCAN supercell at one k-point, searched from several starting structures in PBEsol, relaxed in VASP, given its energies by single points in our DFT code, corrected for its size, and set against HSE06's band edges", "program": "VASP 6.6.1 for the supercells' structures, with our DFT code for their energies, our DFT code for the band edges and the permittivity, and pydefect 0.10.1 for the correction", "known_error": "Twenty donors' levels were 0.15 eV from measured ones on average, but the seven deeper than 0.1 eV were 0.4 off and the worst 1.4; formation energies were 0.5 eV off for Schottky and Frenkel pairs, nearly all in halides, and a like calculation of neutral oxygen vacancies was 0.8 eV off. All those tests but the oxygen vacancies' had VASP's energies for the supercells, and not our DFT code's. The cells weren't relaxed again in our DFT code, which would usually change the energies only slightly. A capture's relaxation and emission peak are more sensitive to that."}, "notes": ["Charges from +1 to −1 were calculated, in a supercell of 104 atoms whose images lie 10.8 Å apart. There, at one mean-value k-point, away from Γ, VASP relaxed eleven defect structures with PBEsol, and then, with r²SCAN, the best at each charge that the defect held. A relaxation stops, often at its first step in the second functional, once it is predicted to gain under 4 meV more in the first or 8 meV in the second, and that gain is counted. One that runs out of steps may have up to 50 meV left. The size correction (after Kumagai and Oba) uses a static permittivity of 7.5 to 9.0 by axis.", "The remaining notes are on the crystal's structure and ground state.", "The gap in r²SCAN is typically 20 to 30% too narrow, by our tests."], "caution": "Some of these results are doubtful; see the notes after them.", "values": {"host_band_gap_eV": 5.95, "stable_charges": [1, -1], "transition_levels": [{"charges": "+1/-1", "above_valence_band_eV": 4.74, "below_conduction_band_eV": 1.2}], "formation_energy_with_fermi_level_at_valence_band_top_eV": {"+1": -2.41, "0": 2.51, "-1": 7.08}, "formation_energy_with_fermi_level_in_mid_gap_eV": 0.57, "growth_for_these_energies": {"favours_the_defect": "most", "chemical_potentials_from_elements_at_0_K_eV": {"Sb": -0.6, "Ge": -1.54}, "in_equilibrium_with": ["the phases into which the crystal would decompose, in its place", "solid Al₂O₃ from the Materials Project", "solid Al₂GeO₅ (structure by analogy)", "solid Al₄Sb₂O₉ (structure by analogy)", "solid AlSbO₄ from OQMD"]}, "capture_of_a_carrier": {"charge_before": -1, "captures": "hole", "zero_phonon_line_eV": 4.57, "relaxation_energy_eV": 1.54, "mean_phonon_energy_meV": 68, "huang_rhys_factor": null, "classical_barrier_to_nonradiative_capture_eV": null, "emission_peak_if_radiative_eV": 3.03, "emission_width_at_300_K_eV": 0.82}}, "structure": {"cell": {"a": 11.731, "b": 2.911, "c": 9.144, "beta": 124.61}, "sites": [["Al", "4i", 0.2396, 0, 0.6357], ["Al", "4i", 0.4622, 0, 0.2856], ["Ge", "2a", 0, 0, 0], ["O", "4i", 0.1072, 0, 0.69], ["O", "4i", 0.1651, 0, 0.2205], ["O", "4i", 0.3557, 0, 0.5403], ["O", "4i", 0.4386, 0, 0.0773]], "relaxed_in": "r²SCAN", "starting_structure": "a calculated one, made by putting other elements into a structure from the Materials Project or the Crystallography Open Database and relaxing it with the learned potential PET-OMat"}, "ground_state": {"method": "r²SCAN", "program": "our DFT code", "energy_above_hull_meV_per_atom": 16, "magnetic_order": "none"}, "notes_on_the_results": {"notes": ["Aligned by the mean electrostatic potential, HSE06's valence-band top lies 0.92 eV below r²SCAN's, and its conduction-band bottom 0.23 eV above r²SCAN's, whose gap is 4.79 eV with the supercell's settings. Unless it is said below, a deep level stays put while those edges move, so its depth changes by that edge's shift.", "The formation energies and levels are from single points in our DFT code with r²SCAN, at the same k-point, on the structures that VASP relaxed: the perfect cell's and the defect's at charges of +1, 0 and −1. The elements' energies are our DFT code's too, as the chemical potentials are. The structures, the spins, the orbitals that decide which states count and the relaxation that follows a capture are VASP's. So are r²SCAN's own gap and band edges above, and the energy by which the perfect crystal traps a carrier, which therefore compares only roughly with the energies here.", "The level (+1/−1) takes more than one electron at once (negative U), and there the charge 0 lies 0.18 eV higher.", "At a charge of +1, it has 6 O at 1.92 to 1.99 Å, where Ge had 6 O at 1.84 to 1.93 Å. At a charge of −1, it has 6 O at 2.04 to 2.33 Å, where Ge had 6 O at 1.84 to 1.93 Å, and lies 0.3 Å off the site.", "These energies put the crystal 16 meV per atom above its competing phases of other formulas, which is within the functional's error, so it is taken as level with them, which narrows the chemical potentials' range or fixes them.", "At a charge of −1 the defect can capture a hole from the valence-band top, which frees 4.57 eV. The atoms then move, by 4.4 amu^½ Å in mass-weighted distance, and give 1.54 eV to phonons, so the emission peaks at 3.03 eV. Of that relaxation, 0.41 eV is the correction for the cell's size, mostly for the ions' polarisation beyond it. The motion and its forces are only those within the cell. By the forces that set off that motion, the phonons' mean energy is 68 meV. That makes the band 0.76 eV wide at half its height in the cold, and 0.82 eV at 300 K. The classical barrier to capture and the Huang–Rhys factor are too sensitive to the small forces that were left on the initial structure to be given. Any error in HSE06's gap passes into these energies. This capture is at the level (0/−1), 4.57 eV above the valence-band top and 1.38 eV below the conduction-band bottom. That isn't among the levels above, since the state at a charge of 0 misses being stable by 0.18 eV where it comes nearest. In that state, with one unpaired electron and 34% of the atoms' spin on one Sb, it has 6 O at 2.00 to 2.11 Å, where Ge had 6 O at 1.84 to 1.93 Å. Stiff modes rule the phonons' mean energy, so a Huang–Rhys factor made from it would be a lower bound. The hole is taken from its band's edge, though by this method it first traps itself in this crystal, by 0.87 eV, which would lower the zero-phonon line by as much. In our tests in GaN, this method's emission peaks were 0.15 to 0.9 eV too low.", "O₂ is taken as no richer than at 1000 K and 1 bar, and all else is at 0 K. With the Fermi level less than 2.41 eV above the valence-band top its energy is below zero, so it would form until it had pushed the Fermi level back.", "Only the nearest neighbours are listed, so longer bonds may be left out. HSE06 often makes so wide a gap too narrow, by a few tenths of an eV or, in the widest, by over 2 eV, so levels may lie further from one edge or both than is given, and one just inside the true gap may be missed. The edges' error also passes into the formation energies of charged states, and of those with a shallow or localised carrier."]}, "run_times": {"this_property": ["Our DFT code, r²SCAN single point, 5 runs: from 5 s (13 atoms, 80 k-points) to 2.3 min (104 atoms, 1 k-point, spin-polarised) on 4 vCPUs (Intel Xeon), summing to 6.1 min.", "Our DFT code, HSE06 single point with band energies (13 atoms, 48 k-points, bands at 1 k-point): 23 s on 16 vCPUs (Intel Xeon).", "Our DFT code, r²SCAN single point with band energies (13 atoms, 144 k-points, bands at 4 k-points): 9 s on 4 vCPUs (Intel Xeon Platinum 8488C).", "Our DFT code, r²SCAN DFPT Γ-point phonons, permittivity and Born charges with their ground state (13 atoms, 80 k-points, further k-points of its own for the field's response): 13 s on 16 vCPUs (AMD EPYC).", "pydefect, finite-size charge corrections, 11 runs: 1 to 3 s each on 4 vCPUs (AMD EPYC), summing to 19 s.", "Its runs, timed or not, include those on the perfect crystal, and any on an element, but not those behind its hull of competing phases."]}}